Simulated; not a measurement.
{"formula": "Sr4Nb2O9", "space_group": "P6_3/m", "property": "Seebeck coefficient against doping and temperature", "of": {"carriers": "holes"}, "method": {"name": "Boltzmann equation at a constant relaxation time, on r²SCAN's bands with spin–orbit coupling", "program": "The DFT code and BoltzTraP2 26.3.1", "known_error": "In our only tests with gaps over 1 eV in r²SCAN, on three oxides and TiCoSb, whose gaps reach 2.2 eV, it fell short of all 14 measured coefficients, typically by a third. Our checks add no k-points between the lines that a note describes, so a value can occasionally be off by several times what they show, above all where many bands cross near an edge, as in a supercell."}, "notes": ["Each mass is that of one parabolic band with as many holes and the same conductivity or Seebeck coefficient.", "The values without an axis are for grains of all orientations side by side.", "While one sign of carrier conducts, the coefficient depends on how the relaxation time changes with energy, and not on its length. The second set of values has scattering in proportion to the density of states, which in doped crystals missed measurements by more, nearly always falling short, and sometimes had the wrong sign.", "Doping only moves the Fermi level in the static crystal's bands, which is crude at 10²¹ per cm³. Phonon drag and polarons are left out, and whether the crystal can be so doped or so heated isn't calculated.", "The remaining notes are on the crystal's structure and ground state.", "In a wide-gap oxide of Ti, V, Nb, Ta, Mo or W, the gap in r²SCAN is typically 0 to 15% below the measured edge of absorption, by our tests."], "caution": "Some of these results are doubtful; see the notes after them.", "structure": {"cell": {"a": 5.883, "c": 15.692}, "sites": [["Sr", "2a", 0, 0, 0.25], ["Sr", "2b", 0, 0, 0], ["Sr", "4f", "1/3", "2/3", 0.1389], ["Nb", "4f", "1/3", "2/3", 0.6542], ["O", "6h", 0.448, 0.0374, 0.25], ["O", "12i", 0.0826, 0.3501, 0.6032]], "relaxed_in": "r²SCAN", "starting_structure": "a calculated one from the Materials Project"}, "values": {"net_doping_per_cm3": [1e+18, 1e+19, 1e+20, 1e+21], "seebeck_coefficient_microvolt_per_K": {"300 K": [756, 558, 360, 162], "600 K": [800, 602, 403, 203], "900 K": [832, 633, 435, 236]}, "seebeck_coefficient_with_scattering_by_density_of_states_microvolt_per_K": {"300 K": [721, 523, 326, 141], "600 K": [794, 596, 397, 201], "900 K": [828, 630, 431, 233]}, "seebeck_coefficient_by_axis_microvolt_per_K": {"a": {"300 K": [759, 561, 362, 164], "600 K": [800, 602, 403, 202], "900 K": [830, 631, 432, 233]}, "c": {"300 K": [null, null, null, null], "600 K": [null, null, null, null], "900 K": [null, null, null, null]}}, "conductivity_over_relaxation_time_1e18_per_ohm_m_s": {"300 K": [0.0054, 0.054, 0.53, 4.7], "600 K": [0.0033, 0.033, 0.32, 3.0], "900 K": [0.0024, 0.024, 0.23, 2.2]}, "conductivity_over_relaxation_time_by_axis_1e18_per_ohm_m_s": {"a": {"300 K": [0.0074, 0.074, 0.73, 6.5], "600 K": [0.0045, 0.045, 0.45, 4.1], "900 K": [0.0033, 0.033, 0.32, 3.0]}, "c": {"300 K": [null, null, null, null], "600 K": [null, null, null, null], "900 K": [null, null, null, null]}}, "fermi_level_below_the_valence_band_top_eV": {"300 K": [-0.17, -0.12, -0.06, 0.01], "600 K": [-0.4, -0.28, -0.16, -0.04], "900 K": [-0.64, -0.46, -0.28, -0.1]}, "conductivity_mass_in_electron_masses": {"300 K": [5.2, 5.2, 5.3, 6.0], "600 K": [8.6, 8.6, 8.7, 9.5], "900 K": [12, 12, 12, 13]}, "seebeck_mass_in_electron_masses": {"300 K": [7.6, 7.6, 7.6, 6.8], "600 K": [5.4, 5.4, 5.3, 4.9], "900 K": [4.6, 4.6, 4.5, 4.3]}, "highest_power_factor_over_relaxation_time_1e10_W_per_m_K2_s": {"300 K": 13, "600 K": 12, "900 K": 12}, "doping_at_that_power_factor_per_cm3": {"300 K": 7e+20, "600 K": 1e+21, "900 K": 1e+21}, "seebeck_coefficient_at_that_power_factor_microvolt_per_K": {"300 K": 191, "600 K": 203, "900 K": 236}, "gap_of_these_bands_eV": 4.33}, "ground_state": {"method": "r²SCAN", "program": "dft", "energy_above_hull_meV_per_atom": 0, "magnetic_order": "none"}, "notes_on_the_results": {"notes": ["The holes are so heavy that they may hop rather than move in bands, which the calculation assumes.", "The bands have a gap of 4.33 eV, against a gap of 4.34 eV without spin–orbit coupling.", "The sums count the calculated bands' states within 1.2 eV of the band edges, with BoltzTraP2's limit on the Fermi function's argument (fd._FD_XMAX) set to 60. For the second set, our script finds the mean squared velocity at each energy in bins of 0.005 meV, on up to eight randomly shifted k-meshes.", "BoltzTraP2 interpolated the bands from 715 k-points that symmetry leaves distinct, and misses further points near the edges by about 2 meV. The crystal's lattice planes lie up to 15.7 Å apart, so each k-point near a band edge was put on a line of 16 across the zone, at right angles to those planes. As a check, the sums were repeated with lines of half as many, and with a Fourier series that is smoother from one line to the next, each time with other random shifts. That changes the given tables of Seebeck coefficients and conductivities by 2% or less, with a coefficient's size taken as at least 86 μV/K and at most 500. Any that it changes by over 5%, or doesn't give, is null, as is an axis's coefficient wherever its conductivity is. So is any mass or power factor that rests on one, or itself changes by over 10%, or whose best doping isn't settled.", "The highest power factor is sought among the dopings of 10¹⁷ to 10²¹ per cm³ that give the coefficient the carriers' own sign, and leave the Fermi level within 0.5 eV of the gap. At 600 and 900 K it is still rising at one of those limits.", "The remaining notes are on the crystal's structure and ground state.", "The crystal's relaxation began in space group P-1 with 30 atoms in the primitive cell, and ended within 0.03 Å of the higher symmetry of space group P6_3/m."]}, "run_times": {"this_property": ["r²SCAN+SOC single point with band energies, 2 runs (30 atoms, 24 k-points): 79 s (bands at 58 k-points) and 2.0 min (bands at 103 k-points) on 16 vCPUs (AMD EPYC).", "r²SCAN+SOC single point with band energies, 4 runs (30 atoms, 24 k-points, bands at 150 k-points): 3.5 to 9.0 min each on 16 vCPUs (Intel Xeon), summing to 25 min.", "BoltzTraP2, band interpolation and Boltzmann transport, 3 runs (30 atoms, 34 bands): from 31 s (359 irreducible k-points) to 75 s (715 irreducible k-points) on 4 vCPUs (AMD EPYC), summing to 2.9 min.", "Together these used 7.8 vCPU-hours."]}}